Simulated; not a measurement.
{"formula": "Hf2CoGe2", "space_group": "C2/m", "property": "Bader charges", "method": {"name": "r²SCAN, with Bader's analysis of the density", "program": "our DFT code", "known_error": "In our tests on over 100 crystals, our DFT code's and VASP's mean charges of an element differed by 0.01 e in the median, and by about 0.3 e at most, in perchlorates, where our DFT code's match a calculation with all the electrons."}, "notes": ["Sites are numbered by element in the order of the structure's list, and are given only where an element's atoms differ by 0.05 e or more.", "A Bader charge is not an oxidation state: in a salt it's usually smaller, and in an alloy it also counts how the atoms share the space.", "Our own script averages the atoms' charges, and gives any maximum of the density on a bond between two like atoms of a non-metal or metalloid to those atoms.", "Electrons between the atoms, as in an electride, count as an atom's unless the density has a maximum there.", "The values leave out spin–orbit coupling.", "The remaining notes are on the crystal's structure and ground state.", "r²SCAN puts the magnetic metals Cr, Fe and Co too low in energy beside many of their compounds, so one that has been made can seem unstable, most of all where that element is among its competing phases."], "values": {"mean_charges_e": {"Hf": 1.5, "Co": -0.85, "Ge": -1.08}, "charges_of_unlike_sites_e": {"Hf1": 1.55, "Hf2": 1.46, "Ge1": -0.73, "Ge2": -1.43}, "mean_basin_volumes_Å3": {"Hf": 14.5, "Co": 14.4, "Ge": 19.0}}, "structure": {"cell": {"a": 9.725, "b": 3.907, "c": 9.635, "beta": 117.09}, "sites": [["Hf", "4i", 0.0047, 0, 0.1733], ["Hf", "4i", 0.1866, 0, 0.6125], ["Co", "4i", 0.2832, 0, 0.1652], ["Ge", "4i", 0.3449, 0, 0.9438], ["Ge", "4i", 0.4702, 0, 0.6195]], "relaxed_in": "r²SCAN", "starting_structure": "a calculated one, made by putting other elements into a structure from the Materials Project or the Crystallography Open Database and relaxing it with the learned potential PET-OMat"}, "ground_state": {"method": "r²SCAN", "program": "our DFT code", "energy_above_hull_meV_per_atom": 13, "magnetic_order": "none"}, "run_times": {"this_property": ["Our DFT code, r²SCAN single point with Bader charges (10 atoms, 540 k-points): 23 s on 16 vCPUs (AMD EPYC)."]}}